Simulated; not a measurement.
{"film": "Ni2Al3", "face": "Ni₂Al₃(10-11)", "precursor": "Ni(Me-amd)2", "co_reactants": ["Al(C2H5)3"], "abbreviations": {"HMe-amd": "N,N'-dimethylacetamidine, C4H10N2", "Me-amd": "N,N'-dimethylacetamidinate, C4H9N2"}, "about": "A calculated cycle of thermal atomic layer deposition (ALD), in growth on one face of the film itself, so it says nothing of nucleation on another material. Its values are calculated, and use a measurement only where they say so. The precursor and the process may never have been tried, and volatility wasn't calculated. * marks an adsorbed species, (g) a gas and (s) a solid. Formulas show which atoms are joined, and no multiple bonds.", "caveat": "In rev-vdW-DF2's tests of this slab with Cl, CO and an adatom, a finer k-mesh than the energies' moved an energy of adsorption by up to 0.01 eV (0.9%), a wider cell (where the site was the same) by 0.01 eV (0.9%), and more held layers by 0.04 eV (2.9%), where the percentages are of those energies' mean size.", "series": ["Thermal ALD on Ni₂Al₃(10-11) with Al(C2H5)3, in which the metal's precursor changes", "Thermal ALD on Ni₂Al₃(10-11) from Ni(Me-amd)2, in which the co-reactant changes", "Thermal ALD from Ni(Me-amd)2 and Al(C2H5)3, in which the film or its face changes"], "conditions": "Ni(Me-amd)2 at 10 Pa for 2 s, then Al(C2H5)3 at 100 Pa for 10 s, each followed by 5 s in vacuum. Single Al(C2H5)3 units are in equilibrium with larger molecules, which are taken to land as such units with no barrier.", "method": {"slab": "The slab was cut from the crystal at rev-vdW-DF2's lattice (a = 4.023, c = 4.895 Å), and is 8.5 Å thick, with its lowest 56% of atoms held and Al outermost. In rev-vdW-DF2 it had the lowest surface energy of 27 endings of 9 low-index faces that aren't polar, each in its smallest cell, at chemical potentials midway between those of the film's equilibria with its two neighbouring solids.", "dft": "Plane-wave PAW DFT in our DFT code. Each adsorbed fragment and each step was calculated alone on a slab about 11 to 14 Å wide. Learned potentials proposed poses and paths, and rev-vdW-DF2 gave the structures and the adsorbates' harmonic vibrations. r²SCAN+rVV10, optB88-vdW and RPBE are single points on those. optB88-vdW is close kin to rev-vdW-DF2, so their agreement shows little. RPBE has no dispersion, and can leave a molecule unbound on those structures, which acts as a false barrier to its landing, so its kinetics means little for bulky precursors.", "network": "The steps were listed by rule: the loss of each ligand, the scissions of small fragments, chosen transfers of H and of ligands, and the ways to volatile products. A step outside that list may be faster. A metal complex or silane that any of our cycles doses is taken only in the pose in which it lands, even where a step makes it on the face. Some have a form that is lower by 0.2 to about 2 eV, so such a step can be far too slow. A larger ligand breaks down only by the one or two routes that a rough search with the learned potential PET-MAD found easiest, and takes H in one order. That choice matters: for one Ru precursor, adding other cycles' carbon fragments cut the growth 7 to 600 times, and the precursor's own deposition thousands of times. The co-reactant by itself runs on all this cycle's steps, which depend on the precursor's ligands, so its own deposit, and whether growth counts as self-limited, can differ greatly between cycles on one face.", "rates": "Harmonic transition-state theory, on the adsorbates' own modes less a saddle's lowest, with those under 50 cm⁻¹ raised to that, and ideal gases with their full entropy. There's no tunnelling, and equivalent paths count once. Diffusion and a molecule's landing in its adsorbed state are assumed to have no barrier. An atom joins or leaves a solid, with no barrier, as a bare adatom. On a flat face a lone one usually lies well above the solid, so the last ligand may leave more easily at a real step or island. A metal atom can also do so with one of the face's O, as at a kink, and in a further run with one halogen. Either can give etching, which may or may not be real. Where DFT's layers of a compound film's own elements, or of Al or Zn, gather into islands, atoms also pass straight between those and the solids, which can speed etching as well as growth, though a step's values are a lone adatom's. Other atoms first have to leave theirs.", "simulation": "Our own mean-field rate equations, with 15 sites a nm² and nothing fitted to measurements, ran from the clean face for up to 100 cycles. Residues can go on building up for thousands, so even a growth that isn't marked as still changing may later fall, or stop. By-products never return, one with a metal, Si or B but no C or H leaves no faster than its vapour pressure in that functional allows (where it isn't also a reactant, and the calculated solids and 100 Pa of O2 can make it up; RPBE's is often many powers of ten above the others', and can give false etching), and the face keeps its structure. In a cycle, residues stay on top and block the face, and a solid that their chemical potentials favour is only noted. The precursor was also run by itself, on the steps that all its cycles on this face share, and once more with its metal's carbides, nitrides, oxides and phosphides free to grow and one atomic layer of the film within reach. Any carbon of its own can also become graphite, with no barrier, in a third such run, and in no other. In those three its own O, and its N except on a nitride, are crowded as its other fragments are. No other solid has a surface of its own, so the model can miss the growth of an oxide that ends a real window. The cycles ended sooner only where they repeated exactly, or were very slow to integrate. Any others are marked as still changing if their deposit varied by over 5% plus 0.005 atoms a nm² in the last 30, unless they swing. A swing's mean can depend on the time steps. The metal and each calculated compound of the film's two elements can grow, with no barrier to nucleation or to mixing, though a bare metal atom reaches a compound only through its pure solid, and one atomic layer of the earlier film can react in each cycle, or in the whole of a reactant's run by itself. Many windows rest on that depth. Bare foreign adatoms that are under 1e-20 a site name no solid, unless the face also holds islands of them, or bare carbon chains.", "crowding": "A fragment's binding weakens as in DFT's layers of it, or of one with the same two or more atoms other than H, and steeply beyond the densest, which a small cell can make too sharp for a large ligand. Any other, and NH3, is raised by the layer's spreading pressure times its van der Waals footprint, and if it's volatile by at most its binding. Any attraction in DFT's layers is left out, unless single atoms gather into islands. A gas with a calculated vapour pressure counts as volatile above 1e-4 Pa, a sharp switch that can itself start or stop the growth. Only this cycle's own layers lend their curves, so another cycle on this face may crowd the same fragment differently. A molecule that may lie on top of the layer takes almost no room, so one that evaporates slowly can pile up past a layer. A metal complex's saddle is raised as its reactants are, and any other by the mean of its two sides. There are no hydrogen bonds between unlike species, so NH3 and H2O are hindered too much. In 5678 of our rev-vdW-DF2 calculations of a fragment or a saddle in a layer of another, made after this rule was chosen, the mean rise was 0.52 eV, and 0.80 eV by this rule, whose mean error was 0.50 eV (77% of the rises' mean size). 40% of those layers were of O, CO, Cl or F, and 75% on pure metals. A full layer can jam, since a step's products need their whole size in it, which can give a false lack of growth. Growth can be very sensitive to those sizes: making one residue 7% smaller cut one cycle's a hundredfold, and giving fragments that differ only in H their own sizes, in place of one, moved some onsets by over 200 K, in several functionals alike. The model also assumes that H crowds only H, that bare metal atoms crowd only each other, that a co-reactant's own O, N, halogen, Si, B, Al or Zn species crowd only each other (but for O beside a halide or oxide precursor), and that all the rest crowd each other. In DFT's layers those groups do crowd each other. The assumption stands in for a real layer's defects and for reactions on top of it, so the groups' amounts can add up to more than a real face holds. One further run has a single group. Where a layer was calculated in two cells, and its lone fragment binds more strongly in the wider one than in the narrower, that gain is left out, as is any smaller repulsion."}, "checks_against_measurements": ["This model missed our pass mark against published processes (70% of each outcome right, and temperatures within 50 K, better than guessing their median and 75% in order). So did an earlier version, whose cases guided its changes. It ran at its own doses, on flat faces, and is fitted to no case, but wasn't built blind to any. Growth counted, self-limited or not, at any temperature that the paper tried, unless one foreign solid stayed favoured. The figures are rev-vdW-DF2's. Its new cases are too few for a pass. Of 6 processes that grew the metal, it grew it in 3, but all of those are just old cases with one more dose. In 6 that grew an oxide or a nitride, it grew no metal, but nothing else either. For 7 precursors, its temperatures of decomposition were a mean 219 K from the published ones (42% of the absolute temperature; +162 K with its sign), or 120 K (23%; +40 K) if their carbon can become graphite, against 85 K for guessing their median. Many of the published ones are only upper bounds, and one is disputed. On the old cases, which are no test of the changes, it grew the metal in 19 of the 24 that did (RPBE in 4, and rev-vdW-DF2 in 2 if every adsorbate crowds every other), and wrongly in 3 of the 11 that didn't. It was off by 78 K (16%; +58 K) in 18 lowest reported temperatures of growth, against 47 K for guessing, and by 267 K (50%; +255 K) in 8 of decomposition, or 126 K (24%; +37 K) with graphite, against 86 K. Temperatures outside 50 to 650 °C count as those ends, and without graphite 9 of the 15 precursors didn't decompose below 650 °C. Most of the processes that grew the metal burn the ligands of Ru, Rh or Ir, and none confirms the model's growth from a chloride, or of a silicide or an aluminide.", "The model also missed our pass mark on published processes for Co, Cu, Ni, Pt, W and four nitrides, with no silicide or aluminide among them. They were listed beforehand, but the model was then changed after runs on closely related cycles, and a few weren't calculated. In rev-vdW-DF2 it grew the metal in 13 of 15 that did (7 if every adsorbate crowds every other, and 4 in RPBE), though two of those were only a Cu precursor's own decomposition. The count stayed at 13 until more of nitrogen's steps were added, which made it 14, but that came after these results had been seen, so the gain is no test. It grew the metal in just 2 of 12 more that had been set aside as poorer tests. It grew a conducting nitride in 2 of 10 that did, and only from 450 °C. Of 28 that gave an oxide, another nitride or nothing, it wrongly grew the conductor in 11 (4 with that crowding), and nothing in 14. With O₂ or O₃ as the only co-reactant, all 12 processes of Co, Cu, Ni and W really gave oxides, but it gave the metal in 7. It was off by a mean 122 K (23% of the absolute temperature; +89 K with its sign) in 11 lowest reported temperatures of growth, most of all on the nitrides, against 79 K for guessing their median. In 11 temperatures of decomposition, many only bounds and none on Cu or Ni, it was off by 264 K (51%; +264 K), or 135 K (26%; +84 K) with graphite, against 66 K. Those figures count as 650 °C the 2 that didn't grow below that, and the 7 that didn't decompose (1 with graphite).", "Against the tabulated enthalpies of 26 whole reactions of 12 precursors (halides, carbonyls and RuO₄), for each molecule of precursor, the mean absolute error was 1.57 eV (47% of the mean size) in rev-vdW-DF2, 1.59 (47%) in r²SCAN+rVV10, 1.94 (57%) in optB88-vdW and 1.76 (52%) in RPBE. Every one was too far uphill in every method, so the methods' spread doesn't show this error. VASP repeated three of them in all but RPBE, and was a further 0.05 to 0.36 eV uphill (2% to 13% of the error). In rev-vdW-DF2, 93 differences between them of over 0.3 eV (5.1 on average) were 15% off, and 95% had the right sign. So rev-vdW-DF2 missed our pass mark (0.5 eV and 15%). For 3 that burn two precursors' ligands, the mean absolute error was 5.53 eV (8.9% of the mean size) in rev-vdW-DF2, 4.46 (7.1%) in r²SCAN+rVV10, 5.67 (9.1%) in optB88-vdW and 4.88 (7.8%) in RPBE. So rev-vdW-DF2 missed our pass mark (the same).", "Against 15 barriers of small molecules on Ru, Rh, Ir and NiAl, derived from measurements (three are those of functionals that match molecular beams, one of them RPBE), the mean absolute error was 0.41 eV (46% of the mean size) in rev-vdW-DF2, 0.50 (55%) in r²SCAN+rVV10, 0.35 (39%) in optB88-vdW and 0.16 (18%) in RPBE. On average rev-vdW-DF2 put the 7 from the gas 0.56 eV (77%) too low, the 5 splittings on the surface 0.29 eV (31%) too low and the 3 recombinations 0.28 eV (22%) too high. In rev-vdW-DF2, 29 differences between them of over 0.2 eV (0.87 on average) were 58% off, and 86% had the right sign. So rev-vdW-DF2 missed our pass mark (0.2 eV and 25%, with differences under 50% off and 85% right in sign). RPBE met it. Trends between faces are barely tested. No measured case had a halogen, a precursor or a large ligand, or was on Mo or a silicide.", "Against 9 binding energies of H, O and small molecules on Ru, Rh and Ir, derived from measurements, the mean absolute error was 0.33 eV (29% of the mean size) in rev-vdW-DF2, 0.49 (43%) in r²SCAN+rVV10, 0.33 (29%) in optB88-vdW and 0.29 (25%) in RPBE. In rev-vdW-DF2, all of them were too strong. RPBE's error is mostly that of NH₃ and two alkanes, which it binds too weakly or not at all. In rev-vdW-DF2, 7 differences between them of over 0.2 eV (0.61 on average) were 25% off, and 100% had the right sign. So rev-vdW-DF2 missed our pass mark (0.2 eV and 25%, with differences under 50% off and 85% right in sign). Trends between faces are barely tested. No measured case had a halogen, a precursor or a large ligand, or was on Mo or a compound."], "this_network": {"fragments": 52, "steps": {"with a saddle": 81, "with no saddle on their lowest proposed path": 2, "dropped, since a fragment of theirs falls apart by itself": 1}, "layers": 15}, "how_steps_are_given": "Each functional's list is the reaction energy and the barrier (electronic, in eV), and log10 of the rate constant per second at 200, 300 and 400 °C. All are for the bare face, and count from reactants that lie apart, so crowding changes them. A rate is the constant times each reactant's coverage, and a landing's is for one site at its dose's pressure. The bonds and the prefactor are rev-vdW-DF2's, and the prefactor goes with the electronic barrier at 300 °C. The lists of fastest steps rank only scissions, chosen transfers and desorption, and not additions or most other reverse steps, which may be faster.", "cycle": {"simulation": "rev-vdW-DF2's at 100 °C", "outcome": "unlimited growth, off the film's composition, with solid C favoured", "its last cycle's balance for each Ni atom, to two figures, without traces but with side reactions, which an endless supply of gas can make huge": "Ni(Me-amd)2(g) → Ni(s) + 0.89 CH3NC(CH3)NCH2(g) + 1.1 CH3CHNCH3(g) + 1.1 HCN(g) + H2(g)", "doubt": "For its gases to leave at 100 °C, the model's crowding has to weaken their binding: HCN's by at least 1.1 eV and CH3NC(CH3)NCH2's by at least 2.5 eV. On a real face they may stay, or react in another way.", "route": "One closed route along that cycle's net flows, for one unit of Ni. Others run beside it, so its net reaction needn't be the balance. On balance this route takes up no Al(C2H5)3.", "net": {"reaction": "Ni(Me-amd)2(g) → Ni(s) + CH3NC(CH3)NCH2(g) + CH3CHNCH3(g) + HCN(g) + H2(g)", "electronic energy, and free energy at 200, 300 and 400 °C with each gas at 1 bar, in eV": {"rev-vdW-DF2": [2.37, -0.15, -0.59, -1.03], "r²SCAN+rVV10": [2.72, 0.2, -0.25, -0.69], "optB88-vdW": [2.32, -0.2, -0.64, -1.08], "RPBE": [1.7, -0.82, -1.26, -1.71]}, "agreement": "The functionals agree on the sign at 300 °C, where they differ by up to 1.01 eV, or 147% of its mean size.", "by_other_methods": {"about": "Enthalpy at 298 K, partly from measurement. The gases and the solid's free atoms are in each method, in Gaussians, with rev-vdW-DF2's vibrations. The atoms condense by their elements' measured enthalpies of sublimation (CRC Handbook, 2000), and a compound forms from its elements in rev-vdW-DF2. It has no spin–orbit coupling, whose lowering of a heavy atom would put deposition further downhill. No rate or simulation uses it. Against the tabulated enthalpies of 12 reductions of gaseous halides and oxides by H₂, the mean absolute error was 0.46 eV (20% of the mean size) in ωB97M-V, 0.55 (23%) in ωB97M(2) and 0.35 (15%) in CCSD(T). So ωB97M-V missed our pass mark (0.5 eV and 15%). On the 26 reactions by which the slabs' methods were checked, the mean absolute error was 0.72 eV (21% of the mean size) in ωB97M-V, 0.85 (25%) in ωB97M(2) and 0.32 (9.4%) in CCSD(T). On the 3 that burn ligands, the mean absolute error was 1.68 eV (2.7% of the mean size) in ωB97M-V, 1.68 (2.7%) in ωB97M(2) and 0.32 (2.1%) in CCSD(T) (on the 1 that gave a value). No scored case had Rh or Ir. The double hybrid ωB97M(2) can break down on Ni and Co complexes: it gives 4.0 eV for Ni(CO)4 → Ni + 4 CO, over twice CCSD(T)'s 1.9. No scored case had Co.", "enthalpy_at_25_°C_eV": {"CCSD(T)": 2.02, "ωB97M-V": 1.62, "ωB97M(2)": 2.48}}}, "doses": [{"dose": "Ni(Me-amd)2", "sum": "Ni(Me-amd)2(g) → Ni(s) + CH3NC(CH3)NCH2(g) + CH3CHNCH3(g) + 1/2 H2(g) + CH2N*", "steps": [{"step": "Ni(Me-amd)2(g) → Ni(Me-amd)2*", "rev-vdW-DF2": [-5.42, 0.0, 3.7, 3.7, 3.7], "r²SCAN+rVV10": [-5.64, 0.0, 3.7, 3.7, 3.7], "optB88-vdW": [-5.56, 0.0, 3.7, 3.7, 3.7], "RPBE": [-3.2, 0.0, 3.7, 3.7, 3.7]}, {"step": "Ni(Me-amd)2* → Ni(Me-amd)* + Me-amd*", "note": "Its lowest proposed path had no saddle. Any further barrier is the height of a pose on that path over the lowest one.", "rev-vdW-DF2": [-1.15, 0.11, 11.2, 11.5, 11.7], "r²SCAN+rVV10": [-1.14, 0.1, 11.4, 11.6, 11.8], "optB88-vdW": [-1.19, 0.08, 11.6, 11.8, 11.9], "RPBE": [-1.51, 0.07, 11.7, 11.8, 12.0], "log10_prefactor": 12.5}, {"step": "Ni(Me-amd)* → Ni(CH3NC(CH3)NCH2)* + H*", "rev-vdW-DF2": [-0.23, 0.66, 7.1, 8.1, 8.8], "r²SCAN+rVV10": [-0.22, 0.59, 7.9, 8.8, 9.4], "optB88-vdW": [-0.29, 0.74, 6.3, 7.4, 8.3], "RPBE": [-0.11, 0.74, 6.3, 7.4, 8.2], "bonds_at_the_saddle": "C–H 1.69 Å", "log10_prefactor": 13.9}, {"step": "Ni(CH3NC(CH3)NCH2)* → Ni* + CH3NC(CH3)NCH2*", "rev-vdW-DF2": [-0.21, 0.67, 5.4, 6.6, 7.5], "r²SCAN+rVV10": [-0.12, 0.78, 4.1, 5.6, 6.6], "optB88-vdW": [-0.25, 0.65, 5.5, 6.7, 7.6], "RPBE": [-0.38, 0.59, 6.2, 7.3, 8.1], "bonds_at_the_saddle": "Ni–N 3.17 Å", "log10_prefactor": 12.5}, {"step": "Me-amd* → CH3CNCH3* + CH3N*", "rev-vdW-DF2": [-0.53, 0.58, 6.9, 7.8, 8.5], "r²SCAN+rVV10": [-0.58, 0.67, 5.9, 7.0, 7.8], "optB88-vdW": [-0.63, 0.51, 7.6, 8.4, 9.0], "RPBE": [-0.17, 0.84, 4.1, 5.6, 6.6], "bonds_at_the_saddle": "N–C 1.96 Å", "log10_prefactor": 12.9}, {"step": "CH3NC(CH3)NCH2* → CH3NC(CH3)NCH2(g)", "rev-vdW-DF2": [4.07, 4.07, -23.0, -15.6, -10.4], "r²SCAN+rVV10": [4.34, 4.34, -25.9, -18.0, -12.5], "optB88-vdW": [4.17, 4.17, -24.0, -16.4, -11.1], "RPBE": [2.93, 2.93, -10.8, -5.6, -1.9], "log10_prefactor": 20.2}, {"step": "CH3N* → CH2N* + H*", "rev-vdW-DF2": [0.03, 0.8, 5.5, 6.8, 7.7], "r²SCAN+rVV10": [-0.03, 0.9, 4.4, 5.9, 6.9], "optB88-vdW": [-0.02, 0.77, 5.8, 7.0, 7.9], "RPBE": [0.1, 0.75, 6.1, 7.2, 8.0], "bonds_at_the_saddle": "C–H 1.70 Å", "log10_prefactor": 13.8}, {"step": "CH3CNCH3* + H* → CH3CHNCH3*", "rev-vdW-DF2": [-0.03, 0.54, 7.7, 8.7, 9.4], "r²SCAN+rVV10": [0.04, 0.62, 6.9, 8.0, 8.8], "optB88-vdW": [0.02, 0.59, 7.1, 8.2, 9.0], "RPBE": [-0.2, 0.31, 10.2, 10.7, 11.2], "bonds_at_the_saddle": "C–H 1.55 Å", "log10_prefactor": 13.4}, {"step": "CH3CHNCH3* → CH3CHNCH3(g)", "rev-vdW-DF2": [2.3, 2.3, -5.6, -1.4, 1.4], "r²SCAN+rVV10": [2.42, 2.42, -6.9, -2.5, 0.5], "optB88-vdW": [2.39, 2.39, -6.5, -2.2, 0.8], "RPBE": [1.36, 1.36, 4.5, 6.9, 8.5], "log10_prefactor": 18.8}, {"step": "2 H* → H2*", "times": "1/2", "rev-vdW-DF2": [0.8, 1.05, 2.4, 4.2, 5.6], "r²SCAN+rVV10": [0.92, 1.19, 0.9, 3.0, 4.5], "optB88-vdW": [0.87, 1.13, 1.5, 3.5, 5.0], "RPBE": [0.73, 1.05, 2.3, 4.2, 5.6], "bonds_at_the_saddle": "H–H 0.92 Å", "log10_prefactor": 13.4}, {"step": "H2* → H2(g)", "times": "1/2", "rev-vdW-DF2": [0.05, 0.05, 11.5, 11.4, 11.3], "r²SCAN+rVV10": [0.05, 0.05, 11.5, 11.4, 11.3], "optB88-vdW": [0.06, 0.06, 11.3, 11.3, 11.2], "RPBE": [-0.01, 0.0, 12.1, 11.9, 11.8], "log10_prefactor": 11.8}, {"step": "Ni* → Ni(s)", "reaction_energy_eV": {"rev-vdW-DF2": 0.06, "r²SCAN+rVV10": -0.2, "optB88-vdW": 0.13, "RPBE": 0.2}}]}, {"dose": "Al(C2H5)3", "sum": "CH2N* → HCN(g) + 1/2 H2(g)", "steps": [{"step": "CH2N* → HCN* + H*", "rev-vdW-DF2": [0.16, 1.25, 1.2, 3.3, 4.8], "r²SCAN+rVV10": [0.2, 1.31, 0.7, 2.9, 4.4], "optB88-vdW": [0.07, 1.22, 1.6, 3.6, 5.1], "RPBE": [0.24, 1.31, 0.6, 2.8, 4.4], "bonds_at_the_saddle": "C–H 1.92 Å", "log10_prefactor": 14.4}, {"step": "HCN* → HCN(g)", "rev-vdW-DF2": [2.47, 2.47, -8.6, -4.1, -0.9], "r²SCAN+rVV10": [2.66, 2.66, -10.7, -5.8, -2.4], "optB88-vdW": [2.54, 2.54, -9.4, -4.7, -1.5], "RPBE": [1.73, 1.73, -0.8, 2.4, 4.6], "log10_prefactor": 17.6}, {"step": "2 H* → H2*", "times": "1/2", "values": "as above"}, {"step": "H2* → H2(g)", "times": "1/2", "values": "as above"}]}]}, "competing_reactions": {"fastest_steps_of_each_reactant_and_ligand": {"Ni(Me-amd)2*": [{"step": "Ni(Me-amd)2* → Ni(Me-amd)* + Me-amd*", "values": "as above"}, {"step": "Ni(Me-amd)2* → Ni(CH3NC(CH3)NCH2)(Me-amd)* + H*", "rev-vdW-DF2": [-0.66, 1.34, 0.5, 2.8, 4.4], "r²SCAN+rVV10": [-0.62, 1.5, -1.2, 1.4, 3.2], "optB88-vdW": [-0.79, 1.32, 0.7, 3.0, 4.5], "RPBE": [-0.49, 1.32, 0.7, 2.9, 4.5], "bonds_at_the_saddle": "C–H 2.14 Å", "log10_prefactor": 14.5}, {"step": "Ni(Me-amd)2* + H* → Ni(Me-amd)* + HMe-amd*", "note": "Its top is the highest of several saddles.", "rev-vdW-DF2": [-0.62, 1.47, -2.9, -0.3, 1.6], "r²SCAN+rVV10": [-0.59, 1.59, -4.2, -1.4, 0.7], "optB88-vdW": [-0.59, 1.54, -3.7, -0.9, 1.0], "RPBE": [-0.69, 1.74, -5.9, -2.7, -0.5], "bonds_at_the_saddle": "Ni–N 1.99 Å, N–H 1.53 Å", "log10_prefactor": 12.6}, {"step": "Ni(Me-amd)2* → Ni(Me-amd)2(g)", "rev-vdW-DF2": [5.42, 5.42, -35.3, -25.4, -18.4], "r²SCAN+rVV10": [5.64, 5.64, -37.6, -27.3, -20.0], "optB88-vdW": [5.56, 5.56, -36.7, -26.6, -19.4], "RPBE": [3.2, 3.2, -11.6, -5.9, -1.8], "log10_prefactor": 22.3}], "Me-amd*": [{"step": "Me-amd* → CH3CNCH3* + CH3N*", "values": "as above"}, {"step": "Me-amd* → CH3NC(CH3)NCH2* + H*", "rev-vdW-DF2": [-0.2, 1.17, 0.8, 2.6, 3.9], "r²SCAN+rVV10": [-0.2, 1.26, -0.2, 1.8, 3.2], "optB88-vdW": [-0.27, 1.16, 0.9, 2.7, 4.0], "RPBE": [-0.09, 1.68, -4.6, -1.8, 0.1], "bonds_at_the_saddle": "C–H 1.65 Å", "log10_prefactor": 12.9}], "C2H5*": [{"step": "C2H5* → C2H4* + H*", "rev-vdW-DF2": [-0.2, 1.25, 0.9, 3.0, 4.5], "r²SCAN+rVV10": [-0.19, 1.35, -0.2, 2.1, 3.7], "optB88-vdW": [-0.26, 1.23, 1.1, 3.2, 4.6], "RPBE": [-0.14, 1.29, 0.4, 2.6, 4.2], "bonds_at_the_saddle": "C–H 2.02 Å", "log10_prefactor": 14.0}, {"step": "C2H5* → CH3CH* + H*", "rev-vdW-DF2": [0.01, 1.47, -1.6, 0.9, 2.6], "r²SCAN+rVV10": [0.05, 1.57, -2.6, 0.0, 1.9], "optB88-vdW": [-0.04, 1.52, -2.1, 0.5, 2.3], "RPBE": [0.02, 1.52, -2.1, 0.5, 2.3], "bonds_at_the_saddle": "C–H 1.72 Å", "log10_prefactor": 13.8}, {"step": "C2H5* → CH2* + CH3*", "rev-vdW-DF2": [-0.41, 1.93, -6.6, -3.1, -0.6], "r²SCAN+rVV10": [-0.44, 2.04, -7.7, -4.0, -1.4], "optB88-vdW": [-0.47, 1.93, -6.5, -3.1, -0.6], "RPBE": [-0.45, 1.94, -6.7, -3.2, -0.7], "bonds_at_the_saddle": "C–C 2.23 Å", "log10_prefactor": 13.9}]}, "the_precursor_alone": {"about": "One dose and purge of the precursor on the clean face at 400 °C, in rev-vdW-DF2's simulation.", "gases_given_off_less_taken_up_per_nm2": {"H2(g)": 34, "CH3CHNCH3(g)": 34, "Ni(Me-amd)2(g)": -31, "HCN(g)": 30, "CH3NC(CH3)NCH2(g)": 26, "CH3NCCH2(g)": 1.5, "C2H2(g)": 0.14}, "left_on_each_nm2": {"Ni*": 11, "N*": 5.7, "C*": 4.6, "CH*": 0.53, "Al(Me-amd)*": 0.28}, "doubt": "For its gases to leave at 400 °C, the model's crowding has to weaken their binding: CH3NC(CH3)NCH2's by at least 1.3 eV. On a real face they may stay, or react in another way.", "one_of_its_routes": "Ni(Me-amd)2(g) → Ni* + CH3NC(CH3)NCH2(g) + CH3CHNCH3(g) + HCN(g) + H2(g)", "steps": [{"step": "Ni(Me-amd)2(g) → Ni(Me-amd)2*", "values": "as above"}, {"step": "Ni(Me-amd)2* → Ni(Me-amd)* + Me-amd*", "values": "as above"}, {"step": "Ni(Me-amd)* → Ni(CH3NC(CH3)NCH2)* + H*", "values": "as above"}, {"step": "Ni(CH3NC(CH3)NCH2)* → Ni* + CH3NC(CH3)NCH2*", "values": "as above"}, {"step": "Me-amd* → CH3CNCH3* + CH3N*", "values": "as above"}, {"step": "CH3NC(CH3)NCH2* → CH3NC(CH3)NCH2(g)", "values": "as above"}, {"step": "CH3N* → CH2N* + H*", "values": "as above"}, {"step": "CH2N* → HCN* + H*", "values": "as above"}, {"step": "CH3CNCH3* + H* → CH3CHNCH3*", "values": "as above"}, {"step": "CH3CHNCH3* → CH3CHNCH3(g)", "values": "as above"}, {"step": "HCN* → HCN(g)", "values": "as above"}, {"step": "2 H* → H2*", "values": "as above"}, {"step": "H2* → H2(g)", "values": "as above"}]}, "by_thermodynamics": {"about": "Each reactant's most favourable overall reaction by itself or with the film, whatever its rate, among the calculated solids and this network's gases, by rev-vdW-DF2's free energy at 300 °C.", "Ni(Me-amd)2": {"reaction": "5 Ni2Al3(s) + Ni(Me-amd)2(g) → 11 NiAl(s) + 4 AlN(s) + 7/2 C(s) + 9/2 CH4(g)", "electronic energy, and free energy at 200, 300 and 400 °C with each gas at 1 bar, in eV": {"rev-vdW-DF2": [-14.89, -16.93, -17.27, -17.59], "r²SCAN+rVV10": [-16.04, -18.08, -18.42, -18.74], "optB88-vdW": [-15.31, -17.34, -17.68, -18.01], "RPBE": [-13.15, -15.18, -15.52, -15.85]}, "agreement": "The functionals agree on the sign at 300 °C, where they differ by up to 2.90 eV, or 17% of its mean size."}, "Al(C2H5)3": {"reaction": "Al(C2H5)3(g) → 1/4 Al4C3(s) + 3/2 C(s) + 15/4 CH4(g)", "electronic energy, and free energy at 200, 300 and 400 °C with each gas at 1 bar, in eV": {"rev-vdW-DF2": [-2.5, -4.0, -4.27, -4.53], "r²SCAN+rVV10": [-2.67, -4.17, -4.44, -4.7], "optB88-vdW": [-2.47, -3.97, -4.24, -4.5], "RPBE": [-2.22, -3.72, -3.99, -4.25]}, "agreement": "The functionals agree on the sign at 300 °C, where they differ by up to 0.45 eV, or 11% of its mean size."}}, "decomposition_in_the_gas": {"method": "Single points in Gaussian bases in our DFT code, on PBE0-D3(BJ) structures, for the single steps that a search with the learned potential OrbMol-v2 found likeliest. Saddles have transition-state theory's rates, and bonds that break without one a ceiling, from rejoining at every collision. The rates are for 10 Pa of the vapour in 100 Pa of N2, and are forward ones alone, so less is lost where the products rejoin. Surfaces, chains and routes of several steps aren't counted, and can be far faster. Against 5 measured rates of silanes' and aluminium alkyls' eliminations at high pressure, the rates were off by a mean factor of 18.1 in ωB97M-V, 19.8 in PBE0-D3(BJ) and 86.0 in r²SCAN-D4. As free-energy barriers, in ωB97M-V, 8 differences between them of over 0.2 eV (0.68 on average) were 29% off, and 100% had the right sign. So ωB97M-V missed our pass mark (tenfold, with differences under 50% off and 85% right in sign). No transition metal's rate was checked, nor the slowing at low pressure. These rates aren't in the simulation.", "Ni(Me-amd)2": {"fastest_at_400_°C": "Ni(Me-amd)2 → NiH(Me-amd) + CH3NC(CH3)NCH2", "doubts": ["Some of these results are doubtful; see the notes after them."], "log10 of a ceiling on the calculated channels' forward rate per second at 200, 300 and 400 °C": {"ωB97M-V": [-7.4, -2.3, 1.3], "PBE0-D3(BJ)": [-8.8, -3.4, 0.4], "r²SCAN-D4": [-7.5, -3.5, -0.3], "ωB97M(2)": [-10.5, -4.7, -1.8], "CCSD(T)": [-9.3, -5.1, -1.8]}, "notes_on_the_results": {"doubts": ["The fastest channel, Ni(Me-amd)2 → NiH(Me-amd) + CH3NC(CH3)NCH2, needs a change of spin, so its real rate may be lower by many powers of ten.", "ωB97M-V's energy of Ni(Me-amd)2 → NiH(Me-amd) + CH3NC(CH3)NCH2 is 43 kJ/mol below CCSD(T)'s 326 (both electronic), so the main value is unsure.", "The energy of Ni(Me-amd)2 → NiH(Me-amd) + CH3NC(CH3)NCH2 by ωB97M(2) lies 43 kJ/mol outside the other functionals' 283 to 305 (all electronic). Either side may be wrong."]}}, "Al(C2H5)3": {"fastest_at_400_°C": "Al(C2H5)3 → AlH(C2H5)2 + C2H4", "log10 of the calculated channels' forward rate per second at 200, 300 and 400 °C": {"ωB97M-V": [-1.5, 1.0, 2.8], "PBE0-D3(BJ)": [-0.8, 1.6, 3.3], "r²SCAN-D4": [0.5, 2.6, 4.2], "ωB97M(2)": [-2.0, 0.6, 2.4], "CCSD(T)": [-1.8, 0.8, 2.6]}}}}, "simulated_growth": {"about": "Simulated every 25 °C. Growth is the metal's atoms a nm² in the last cycle, and counts from 0.15. It's unlimited, as in chemical vapour deposition, if it's over 30 or if a dose of the precursor by itself still deposits over a quarter as much after 200 to 1,900 s of it, on the shared steps, which lack any traps or routes that this cycle's add. That deposit may then still be changing, by tenfold or more. What one reactant deposits otherwise is named at about that share, and etching is a net loss of the metal. Such rates assume an endless supply of gas. Self-limited growth needn't be saturated, since the cycle may clear the residues that stop a reactant by itself. A window is where growth is self-limited, the metal's share of the deposit is within 9 at.% of the film's, the precursor doesn't go on depositing with its residues, and no foreign solid is named. One is named only if it's favoured at the end of every dose (in unlimited growth, of the precursor's), among the elements and the incomplete set of compounds, nearly all binary, that were calculated. The face also has to hold over one atom a nm² of each of its foreign elements, even if only in whole ligands, so a solid may be favoured within a window too. Of several, the one that gains most for each of its atoms is named, though another may be more stable. Where the cycles swing, and no solid passes that test in all of them, one that passes it in over half of them is named. All four functionals put every checked deposition from a halide, a carbonyl or RuO4 too far uphill, by about half of its enthalpy's mean size, so a lack of growth, or etching, may be false even where they agree.", "doubt": "Any metal from the precursor by itself grows at this compound face's rates, though it would soon cover the face, so such growth may be false. As the precursor lands, a ligand already lets go of much of its hold on the metal, so its binding includes that, and its first barriers aren't those of the whole molecule. Whether a search finds such a form is partly chance, and can make similar precursors' binding differ by over 2 eV. The precursor's carbon has no sink in the model's main runs, so any that stays shuts the face, and limits the growth by assumption. A lack of deposition by the precursor alone, or a window's upper end, is therefore no sign that it's stable. In the other limit, if its carbon can also become graphite with no barrier, which may be too easy, the precursor alone first goes on depositing at 100 °C in rev-vdW-DF2. Only bare C atoms and chains become graphite, so any other fragments can jam the face, and delay that by over 100 K. At 100 °C in RPBE, where no growth is given, Ni starts to deposit within 200 more cycles, though perhaps not as the pure film. A functional was run so long at one temperature at most, so growth may start late at others too. Near or below the simulated amounts of C*, DFT's layers rebuild the face or react, so their saturation is unsure, and a real face may go on reacting.", "rev-vdW-DF2": {"outcomes": {"50 to 75 °C": "no growth of Ni2Al3, with solid AlN favoured", "100 °C": "unlimited growth, off the film's composition, with solid C favoured", "125 to 225 °C": "no growth of Ni2Al3, with solid C favoured; the co-reactant by itself, from the clean face, goes on depositing its own metal", "250 °C": "no growth of Ni2Al3, with solid C favoured; the co-reactant by itself, from the clean face, goes on depositing its own metal; the precursor by itself deposits more if its residues can form Ni3C (which is unstable to its elements at 300 °C, and so stands for an impure film)", "275 °C": "growth, off the film's composition, with solid C favoured; the co-reactant by itself, from the clean face, goes on depositing its own metal; the precursor by itself deposits more if its residues can form Ni3C (which is unstable to its elements at 300 °C, and so stands for an impure film)", "300 °C": "no growth of Ni2Al3, with solid C favoured; the co-reactant by itself, from the clean face, goes on depositing its own metal", "325 to 400 °C": "growth, off the film's composition, with solid C favoured; the co-reactant by itself, from the clean face, goes on depositing its own metal", "425 to 475 °C": "growth, with solid C favoured; the co-reactant by itself, from the clean face, goes on depositing its own metal", "500 °C": "growth, with solid C favoured; a dose converts or removes nearly all of the main solid within reach, so the amounts may depend on that assumed depth; the co-reactant by itself, from the clean face, goes on depositing its own metal", "525 °C": "growth, with solid C favoured; the co-reactant by itself, from the clean face, goes on depositing its own metal", "550 °C": "growth, off the film's composition, with solid C favoured; the co-reactant by itself, from the clean face, goes on depositing its own metal", "575 °C": "growth, off the film's composition, with solid AlN favoured; the co-reactant by itself, from the clean face, goes on depositing its own metal", "600 to 625 °C": "growth, off the film's composition, with solid C favoured; the co-reactant by itself, from the clean face, goes on depositing its own metal", "650 °C": "the cycles deposit an excess of the co-reactant's metal, off the film's composition, with solid C favoured; the co-reactant by itself, from the clean face, goes on depositing its own metal"}, "°C": [100, 150, 200, 250, 300, 350, 400], "Ni in a cycle": [0.91, 0.1, 0, 0.15, 0.1, 0.43, 0.92], "Al in a cycle": [0, 0, 0, 0, 0.021, 0.37, 0.91], "Ni from the precursor alone, with no sink for its carbon": [0.44, 0.015, 0, 0, 0.019, 0.026, 0.023], "the same if its residues can form solids": [0.44, 0.015, 0, 0.19, 0.076, 0, 0], "Ni from the precursor alone, if its residues can form solids, and its carbon graphite, with no barrier": [0.44, 0.015, 0, 0.19, 0.076, 0, 0], "atoms from Al(C2H5)3 alone, in one dose after a long exposure of the clean face": [0.1, 4.1, 3.4, 52, 41, 25, 110], "still_changing_in_the_last_cycle": "75 to 150, 275 to 300 and 350 to 525 °C", "earlier_cycles_that_did_grow_where_the_last_doesn't,_if_ten_or_more": {"75 °C": 10, "125 °C": 91, "150 °C": 86, "175 °C": 35, "250 °C": 65, "300 °C": 56}, "where_the_layer_swings_from_cycle_to_cycle_so_that_the_last_ones'_mean_is_given": "550 to 600 °C", "C left in broken ligands by its first dose": [11, 5.0, 5.2, 5.2, 4.8, 4.9, 5.2], "at_75_°C_where_the_cycles_give_no_growth": {"left_on_each_nm2": {"Ni*": 12, "CH2N*": 7.1, "Al(Me-amd)(C2H5)*": 1.3, "H*": 0.99}, "most_limiting_step": "CH2N* → HCN* + H*, in the dose and purge of Al(C2H5)3. Its barrier on the bare face is 1.25 eV. Made ten times faster both ways, it raises the growth a few cycles later from 0.15 to 0.41, the most of 11 tried that pile up no residue. Over the last 20 of 200 more cycles the mean growth is 0.45 with that haste, and 0.14 without."}}, "r²SCAN+rVV10": {"outcomes": {"50 to 100 °C": "no growth of Ni2Al3, with solid AlN favoured", "125 °C": "no growth of Ni2Al3, with solid C favoured", "150 to 175 °C": "no growth of Ni2Al3, with solid C favoured; the co-reactant by itself, from the clean face, goes on depositing its own metal", "200 °C": "no growth of Ni2Al3, with solid C favoured", "225 to 350 °C": "no growth of Ni2Al3, with solid C favoured; the co-reactant by itself, from the clean face, goes on depositing its own metal", "375 to 425 °C": "growth, off the film's composition, with solid C favoured; the co-reactant by itself, from the clean face, goes on depositing its own metal", "450 to 500 °C": "growth, with solid C favoured; the co-reactant by itself, from the clean face, goes on depositing its own metal", "525 to 550 °C": "growth, with solid C favoured; a dose converts or removes nearly all of the main solid within reach, so the amounts may depend on that assumed depth; the co-reactant by itself, from the clean face, goes on depositing its own metal", "575 to 600 °C": "growth, with solid C favoured; the co-reactant by itself, from the clean face, goes on depositing its own metal", "625 to 650 °C": "growth, off the film's composition, with solid C favoured; the co-reactant by itself, from the clean face, goes on depositing its own metal"}, "°C": [100, 150, 200, 250, 300, 350, 400], "Ni in a cycle": [0, 0, 0, 0, 0.021, 0.069, 0.36], "Al in a cycle": [0, 0, 0, 0.0066, 0.043, 0.069, 0.36], "Ni from the precursor alone, with no sink for its carbon": [0, 0.0052, 0, 0, 0, 0.024, 0.02], "Ni from the precursor alone, if its residues can form solids, and its carbon graphite, with no barrier": [0, 0.0052, 0, 0, 0.021, 0.043, 0.016], "atoms from Al(C2H5)3 alone, in one dose after a long exposure of the clean face": [0, 0.26, 0.098, 1.5, 1.1, 3.2, 9.6], "still_changing_in_the_last_cycle": "100 to 125, 250, 325 to 350 and 425 to 650 °C", "earlier_cycles_that_did_grow_where_the_last_doesn't,_if_ten_or_more": {"125 °C": 48, "350 °C": 15}, "C left in broken ligands by its first dose": [14, 12, 5.3, 5.3, 4.9, 4.8, 4.9], "at_350_°C_where_the_cycles_give_no_growth": {"left_on_each_nm2": {"N*": 5.8, "C*": 3.3, "CH*": 1.6, "Ni*": 0.074}, "most_limiting_step": "C2H5* → C2H4* + H*, in the dose and purge of Al(C2H5)3. Its barrier on the bare face is 1.35 eV. Made ten times faster both ways, it raises the growth a few cycles later from 0.068 to 0.16, the most of 20 tried that pile up no residue. Over the last 20 of 200 more cycles the mean growth is 0.29 with that haste, and 0.064 without."}}, "optB88-vdW": {"outcomes": {"50 to 75 °C": "no growth of Ni2Al3, with solid AlN favoured", "100 °C": "no growth of Ni2Al3, with solid C favoured", "125 to 325 °C": "no growth of Ni2Al3, with solid C favoured; the co-reactant by itself, from the clean face, goes on depositing its own metal", "350 to 425 °C": "growth, off the film's composition, with solid C favoured; the co-reactant by itself, from the clean face, goes on depositing its own metal", "450 °C": "growth, with solid C favoured; the co-reactant by itself, from the clean face, goes on depositing its own metal", "475 °C": "growth, with solid C favoured; a dose converts or removes nearly all of the main solid within reach, so the amounts may depend on that assumed depth; the co-reactant by itself, from the clean face, goes on depositing its own metal", "500 to 550 °C": "growth, with solid C favoured; the co-reactant by itself, from the clean face, goes on depositing its own metal", "575 to 625 °C": "growth, off the film's composition, with solid C favoured; the co-reactant by itself, from the clean face, goes on depositing its own metal", "650 °C": "the cycles deposit an excess of the co-reactant's metal, off the film's composition, with solid C favoured; the co-reactant by itself, from the clean face, goes on depositing its own metal"}, "°C": [100, 150, 200, 250, 300, 350, 400], "Ni in a cycle": [0.037, 0, 0, 0.056, 0.02, 0.17, 0.76], "Al in a cycle": [0, 0, 0, 0, 0.018, 0.15, 0.74], "Ni from the precursor alone, with no sink for its carbon": [0.024, 0, 0, 0, 0.0082, 0, 0.006], "Ni from the precursor alone, if its residues can form solids, and its carbon graphite, with no barrier": [0.024, 0, 0, 0.019, 0.021, 0, 0], "atoms from Al(C2H5)3 alone, in one dose after a long exposure of the clean face": [0.082, 3.7, 6.3, 89, 40, 54, 230], "still_changing_in_the_last_cycle": "75 to 125, 250 to 275 and 400 to 475 °C", "earlier_cycles_that_did_grow_where_the_last_doesn't,_if_ten_or_more": {"100 °C": 35, "300 °C": 15, "325 °C": 12}, "where_the_layer_swings_from_cycle_to_cycle_so_that_the_last_ones'_mean_is_given": "550 to 575 °C", "C left in broken ligands by its first dose": [9.7, 5.1, 5.3, 5.3, 5.0, 4.9, 5.3], "at_325_°C_where_the_cycles_give_no_growth": {"left_on_each_nm2": {"N*": 6.0, "C*": 5.0, "Ni*": 4.2, "CH*": 0.12}, "most_limiting_step": "C2H5* → C2H4* + H*, in the dose and purge of Al(C2H5)3. Its barrier on the bare face is 1.23 eV. Made ten times faster both ways, it raises the growth a few cycles later from 0.065 to 0.61, the most of 19 tried that pile up no residue. Over the last 20 of 200 more cycles the mean growth is 0.73 with that haste, and 0.064 without."}}, "RPBE": {"outcomes": {"50 to 100 °C": "no growth of Ni2Al3, with solid AlN favoured", "125 °C": "unlimited growth, off the film's composition, with solid C favoured", "150 to 500 °C": "no growth of Ni2Al3, with solid C favoured; the co-reactant by itself, from the clean face, goes on depositing its own metal", "525 °C": "the cycles deposit an excess of the co-reactant's metal, with solid C favoured; the co-reactant by itself, from the clean face, goes on depositing its own metal", "550 to 650 °C": "the cycles deposit an excess of the co-reactant's metal, with solid AlN favoured; the co-reactant by itself, from the clean face, goes on depositing its own metal"}, "°C": [100, 150, 200, 250, 300, 350, 400], "Ni in a cycle": [0.062, 0.0052, 0, 0, 0, 0.0088, 0.026], "Al in a cycle": [0, 0, 0, 0, 0, 0.009, 0.034], "Ni from the precursor alone, with no sink for its carbon": [0.37, 0, 0, 0, 0, 0, 0], "Ni from the precursor alone, if its residues can form solids, and its carbon graphite, with no barrier": [0.37, 0, 0, 0, 0, 0, 0.017], "atoms from Al(C2H5)3 alone, in one dose after a long exposure of the clean face": [0, 1.1, 2.8, 27, 1.6, 0.35, 0.98], "still_changing_in_the_last_cycle": "100 to 175, 500 to 600 and 650 °C", "earlier_cycles_that_did_grow_where_the_last_doesn't,_if_ten_or_more": {"150 °C": 52, "175 °C": 65, "200 °C": 27}, "C left in broken ligands by its first dose": [5.8, 3.6, 3.8, 4.6, 3.7, 3.0, 2.9], "at_100_°C_where_the_cycles_give_no_growth": {"left_on_each_nm2": {"Ni*": 11, "CH2N*": 4.2, "N*": 1.2, "CH2*": 1.2}, "Ni in a cycle, as the mean of the last 20 of 200 more": 1.2, "most_limiting_step": "CH2N* → HCN* + H*, in the dose and purge of Al(C2H5)3. Its barrier on the bare face is 1.31 eV. Made ten times faster both ways, it raises the growth a few cycles later from 0.1 to 15, the most of 13 tried that pile up no residue. Over the last 20 of 200 more cycles the mean growth is 11 with that haste, and 1.2 without."}}, "rev-vdW-DF2, if every adsorbate crowds every other": {"50 to 175 °C": "no growth of Ni2Al3, with solid AlN favoured", "200 °C": "no growth of Ni2Al3, with solid AlN favoured; the co-reactant by itself, from the clean face, goes on depositing its own metal", "225 to 300 °C": "no growth of Ni2Al3, with solid C favoured; the co-reactant by itself, from the clean face, goes on depositing its own metal", "325 to 650 °C": "no growth of Ni2Al3, with solid AlN favoured; the co-reactant by itself, from the clean face, goes on depositing its own metal"}}, "one_simulated_cycle": {"about": "Cycle 100 of rev-vdW-DF2's simulation at 100 °C, on each nm². Only the largest amounts are given.", "doses": [{"dose": "Ni(Me-amd)2", "gases_given_off_less_taken_up": {"CH3CHNCH3(g)": 1.0, "Ni(Me-amd)2(g)": -0.91, "CH3NC(CH3)NCH2(g)": 0.82, "H2(g)": 0.54, "HCN(g)": 0.34}, "left_after_its_purge": {"Ni*": 12, "CH2N*": 4.3, "N*": 1.9, "CH2*": 1.9, "Al(Me-amd)(C2H5)*": 1.2, "H*": 0.94}, "change_in_solids": {"Ni(s)": 0.91}}, {"dose": "Al(C2H5)3", "gases_given_off_less_taken_up": {"HCN(g)": 0.68, "H2(g)": 0.38}, "left_after_its_purge": {"Ni*": 12, "CH2N*": 3.6, "N*": 1.9, "CH2*": 1.9, "Al(Me-amd)(C2H5)*": 1.2, "H*": 0.88}, "change_in_solids": {}}]}, "simulated_window_up_to_400_°C": {"rev-vdW-DF2": "none", "r²SCAN+rVV10": "none", "optB88-vdW": "none", "RPBE": "none", "agreement": "No functional has one.", "rev-vdW-DF2, if every adsorbate crowds every other": "none"}}